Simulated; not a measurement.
{"formula": "Pt5B2", "space_group": "C2/c", "property": "orbital make-up of the electronic states", "method": {"name": "r²SCAN, with Löwdin's projections of the states", "program": "our DFT code", "known_error": "In our tests on 61 crystals, our DFT code and VASP agreed within 0.05 eV on a centre and 1 point on a share nine times in ten, but another choice of orbitals often changes a share by 10 to 60% of itself, and typically moves a centre by 0.1 eV, or by 0.3 for an early metal's d and 0.7 for a metal's p."}, "notes": ["Our DFT code projects the states on free atoms' orbitals, made orthogonal by Löwdin's method, and our own script averages over energy, so counts and shares are approximate.", "A shell's centre is the mean energy of the middle 80% of its filled states, over all its element's atoms, and its marks are the means around their 10% and 90% points. Its count includes its share of the bonds, so a formally empty shell has one too.", "Energies are from the Fermi level, and states are counted down to −12 eV, or −17 for B 2p. A shell may have gaps between its marks, so its centre is a mean and needn't be a level. Weight in a distant band can pull a mark far out, and the centre too.", "Densities of states are of both spins, and are converged to about 5%, except beside narrow peaks and in dips. Those at the Fermi level are averaged over about 0.1 eV, so beside a steep edge they take in its tail.", "The rest of the states lies in shells that aren't named, such as most elements' outer s, or in no orbital, as between the atoms. Most metals' empty p shells aren't projected on, so their neighbours' counts and shares take in part of that weight.", "These states are calculated without spin–orbit coupling, which would split Pt 5d."], "structure": {"cell": {"a": 13.727, "b": 4.78, "c": 5.879, "beta": 103.12}, "sites": [["Pt", "4e", 0, 0.0765, 0.25], ["Pt", "8f", 0.0917, 0.3979, 0.945], ["Pt", "8f", 0.1972, 0.1167, 0.6492], ["B", "8f", 0.1472, 0.2596, 0.2907]], "relaxed_in": "r²SCAN", "starting_structure": "a calculated one from the Alexandria database"}, "values": {"filled_shells": {"Pt 5d": {"electrons_per_atom": 8.9, "centre_eV": -3.69, "lower_mark_eV": -6.6, "upper_mark_eV": -1.3}, "B 2p": {"electrons_per_atom": 2.5, "centre_eV": -5.77, "lower_mark_eV": -7.8, "upper_mark_eV": -2.1}}, "states_at_the_fermi_level_per_eV_per_atom": 0.37, "mean_states_per_eV_per_atom_in_ranges_from_the_fermi_level": {"−1.5 to 0 eV": 0.66, "−0.3 to 0 eV": 0.35, "0 to 0.3 eV": 0.37, "0 to 1.5 eV": 0.29}, "shares_at_the_fermi_level_percent": {"Pt 5d": 66, "B 2p": 14, "the rest": 20}, "states_at_the_fermi_level_per_eV_per_atom_of_its_element": {"Pt 5d": 0.34, "B 2p": 0.18}}, "ground_state": {"method": "r²SCAN", "program": "our DFT code", "energy_above_hull_meV_per_atom": 38, "magnetic_order": "none"}, "notes_on_the_results": {"notes": ["Within 1.5 eV of the Fermi level the density of states, per eV and atom and averaged over about 0.1 eV, is highest (1.48) at the lower end of that range. Within 1.5 eV of the Fermi level it is lowest (0.21) at +1.20 eV."]}, "run_times": {"this_property": ["Our DFT code, r²SCAN single point with density of states (14 atoms, 384 k-points, 2,700-point k-mesh for the density of states): 78 s on 16 vCPUs (AMD EPYC)."]}}